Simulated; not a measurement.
{"fragment": "SiClOC(CH3)(CHC(CH3)(O))", "formula": "SiC5H7O2Cl", "face": "PtSi(011)", "about": "Part of a network of reactions for the thermal atomic layer deposition of PtSi on itself. The slab was cut from the crystal at rev-vdW-DF2's lattice (a = 5.657, b = 3.626, c = 5.967 Å), and is 8.2 Å thick, with its lowest 50% of atoms held and Si outermost. In rev-vdW-DF2 it had the lowest surface energy of 37 endings of 9 low-index faces that aren't polar, each in its smallest cell, at chemical potentials midway between those of the film's equilibria with its two neighbouring solids. In rev-vdW-DF2's tests of this slab with Cl, CO and an adatom, a finer k-mesh than the energies' moved an energy of adsorption by up to 0.02 eV (1.4%), and more held layers by 0.11 eV (9.7%), where the percentages are of those energies' mean size.", "method": "Plane-wave PAW DFT. rev-vdW-DF2 made the structures and vibrations, from starts that learned potentials proposed, and r²SCAN+rVV10, optB88-vdW and RPBE are single points on those structures. optB88-vdW is close kin to rev-vdW-DF2, so their agreement shows little, and RPBE has no dispersion, so it binds large fragments too weakly. A star marks what is adsorbed. Each fragment is alone in its cell on a clean face, where a film that grows is crowded and rough. Energies are electronic, with no zero-point energy unless they say so. The slab is Pt48Si48, with its lowest 48 atoms held, in a cell of 1.58 nm² by 25 Å, with a dipole correction. Its k-mesh is 2×2 shifted for structures and 2×2 shifted for energies, which are extrapolated from a Gaussian smearing of 0.2 eV. Each energy had a search for lower electronic states. rev-vdW-DF2's also tested for a magnet, and the other methods have spin only where it found one. Free molecules and solids were relaxed in rev-vdW-DF2 too, in cells and meshes of their own, and each method has one cutoff for them and the slab. Atoms count as bonded within 1.22 times the sum of their covalent radii plus 0.1 Å, and hollows of different stacking aren't told apart. Wavenumbers are with the slab held still, so by the reduced mass the stretch of a bond to one of its atoms is too low, by up to about half where that atom is much the lighter.", "search": "The learned potential PET-MAD relaxed 112 starts, which were made by docking it at random sites. It then tried 96 changes to the lowest. Another learned potential relaxed 144 more starts. DFT relaxed 5 of the proposed structures.", "known_errors": ["Against 9 binding energies of H, O and small molecules on Ru, Rh and Ir, derived from measurements, the mean absolute error was 0.33 eV (29% of the mean size) in rev-vdW-DF2, 0.49 (43%) in r²SCAN+rVV10, 0.33 (29%) in optB88-vdW and 0.29 (25%) in RPBE. In rev-vdW-DF2, all of them were too strong. RPBE's error is mostly that of NH₃ and two alkanes, which it binds too weakly or not at all. In rev-vdW-DF2, 7 differences between them of over 0.2 eV (0.61 on average) were 25% off, and 100% had the right sign. So rev-vdW-DF2 missed our pass mark (0.2 eV and 25%, with differences under 50% off and 85% right in sign). Trends between faces are barely tested. No measured case had a halogen, a precursor or a large ligand, or was on Mo or a compound.", "A random 75 early fragments were searched again, about three times as hard and from another seed. In rev-vdW-DF2 that found a state over 0.1 eV lower (3% of a mean formation energy) in 6 of them, by at most 0.8 eV. The larger ones among them had had about 50 to 65 starts on PET-MAD, where later ones have 112."], "first_starts_that_became_something_else_on_PET-MAD": {"SiOC(CH3)(CHC(CH3)(O))* + Cl*": 13, "cyclo[C(CH3)CHC(CH3)OSiClO]*": 6, "cyclo[C(CH3)CHC(CH3)OSiO]* + Cl*": 2, "cyclo[C(CH3)(O)CHC(CH3)OSiCl]*": 2, "others": 3}, "formation_energy_eV": {"reaction": "5 CH4(g) + 2 H2O(g) + SiH4(g) + HCl(g) → SiClOC(CH3)(CHC(CH3)(O))* + 11 H2(g)", "rev-vdW-DF2": 1.46, "r²SCAN+rVV10": 1.63, "optB88-vdW": 1.27, "RPBE": 4.06, "range": "2.79 eV, 133% of their mean size (0.36 eV without RPBE)", "signs": "agree"}, "in_rev-vdW-DF2": {"bonded": "O to 1 Si; C to 1 Si; Si to 1 Pt and 1 Si", "bonds_to_the_slab_Å": {"O6–Si(s)": [1.67], "C9–Si(s)": [1.97], "Si15–Si(s)": [2.31], "Si15–Pt(s)": [2.41]}, "own_bonds_Å": {"C1–C5": 1.49, "C5–O6": 1.39, "C5–C7": 1.35, "C7–C9": 1.51, "C9–C10": 1.52, "C9–O14": 1.46, "O14–Si15": 1.66, "Si15–Cl16": 2.06}, "bader_charge_e": -1.0, "bader_charges_e": {"C1": 0.04, "C5": 0.48, "O6": -1.36, "C7": -0.04, "C9": -0.11, "C10": 0.03, "O14": -1.31, "Si15": 1.85, "Cl16": -0.74}, "work_function_eV": {"clean": 5.07, "with_it": 4.87}, "d_band_centre_of_the_bonded_atoms_when_clean_eV": -3.52, "largest_move_of_a_slab_atom_Å": 0.15, "poses_and_their_eV_above_it_on_the_structures_mesh": [["O to 1 Si; C to 1 Si; Si to 1 Pt and 1 Si", 0.0], ["O to 1 Si; C to 1 Si; Si to 1 Pt and 1 Si", 0.15], ["O to 1 Si; C to 1 Si; Si to 1 Pt and 1 Si", 0.17], ["O to 1 Si; C to 1 Si; Si to 2 Pt", 0.21], ["O to 1 Si; C to 1 Si; Si to 2 Pt and 1 Si", 0.45]], "structure_Å": "C1 0.00 0.00 2.78; H2 -0.17 0.94 3.32; H3 -0.74 -0.08 1.96; H4 -0.17 -0.85 3.46; C5 1.38 -0.07 2.21; O6 1.62 -1.28 1.56; C7 2.29 0.91 2.33; H8 1.94 1.78 2.89; C9 3.74 1.05 1.91; C10 4.69 0.07 2.59; H11 4.63 0.19 3.68; H12 4.40 -0.96 2.33; H13 5.72 0.24 2.26; O14 4.14 2.40 2.28; Si15 3.63 3.71 1.39; Cl16 2.50 4.93 2.62; Si(s) 1.59 -1.49 -0.09; Si(s) 3.94 1.05 -0.05; Pt(s) 3.15 3.20 -0.92; Si(s) 5.33 4.52 0.04"}, "run_times": ["a search for a fragment's poses with the learned potential PET-MAD (112 atoms): 890 s on 16 vCPUs (AMD EPYC).", "relaxations with a learned potential, and not DFT (112 atoms): 23 s on one shared H100.", "rev-vdW-DF2 relaxation of a slab, 6 runs (96 to 112 atoms): 43 to 529 s each on 16 vCPUs (AMD EPYC, Intel Xeon).", "rev-vdW-DF2 single point on a slab, with a search for lower electronic states, 3 runs (96 to 112 atoms): 25 to 295 s each on 16 vCPUs (AMD EPYC).", "r²SCAN+rVV10 single point on a slab, with a search for lower electronic states, 2 runs (96 to 112 atoms): 137 to 566 s each on 16 vCPUs (AMD EPYC, Intel Xeon).", "optB88-vdW single point on a slab, with a search for lower electronic states, 2 runs (96 to 112 atoms): 42 to 43 s each on 16 vCPUs (AMD EPYC).", "RPBE single point on a slab, with a search for lower electronic states, 2 runs (96 to 112 atoms): 25 to 42 s each on 16 vCPUs (AMD EPYC).", "rev-vdW-DF2 force constants of an adsorbate by finite differences in the DFT code, 3 runs (112 atoms): 767 to 811 s each on 16 vCPUs (AMD EPYC)."]}